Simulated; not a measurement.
{"property": "capture of carriers at a defect's level", "host": "α-Al₂O₃", "formula": "Al2O3", "space_group": "R-3c", "defect": "Si on a site of Al next to Zr on a site of Al", "symbol": "Si_Al–Zr_Al", "level": "(+1/0)", "method": "Every value is calculated by DFT, and not measured, in our plane-wave PAW DFT code. Each is under its method's name: the screened hybrid HSE06; DD-r²SCAN, which is r²SCAN with a share of 1/ε∞ = 0.322 of unscreened exact exchange; the middle-range hybrid HISS; or plain r²SCAN, whose gap is too narrow. The cell has 190 sites, on r²SCAN's lattice, with one mean-value k-point and smooth cutoffs centred on 510 eV (HSE06 and HISS) and 540 eV (DD-r²SCAN and r²SCAN). Each charge's start came from a search of many sites, shapes and spins in r²SCAN and HSE06, on an earlier build. HSE06 relaxed those starts. To find two states that a downhill path joins, one charge's structure is then given the other charge and relaxed. Each method relaxed both states at those spins, and followed each along the line through the minima, with closed shells kept unpolarised. Lower electronic states were searched for at both minima's structures, and not at the other points. The points take a looser SCF tolerance than the default, which moved a test's energy by under 0.2 meV. Where the carrier leaves its orbital on the defect, the difference of the two curves is extended as a straight line. Levels have Kumagai and Oba's correction (Phys. Rev. B 89, 195205), and count from that method's own band edges. The ions beyond the cell are added, as a second vibration that a point charge displaces, to the relaxation energies, Huang–Rhys factors, light, barriers and cross-sections. Cross-sections follow Alkauskas, Yan and Van de Walle (Phys. Rev. B 90, 075202), on each method's anharmonic curves. All take HSE06's electron–phonon coupling with the bands within 26 meV of the edge, uncorrected for the cell's charge, and a point charge's Sommerfeld factor at HSE06's harmonic mean mass. That analysis is by our own code. There is no spin–orbit coupling, dispersion term, vibrational entropy or narrowing of the gap by vibrations.", "lab_check": {"result": "This kind missed most of the marks that were set before it was compared with measurements. Only its levels passed. The figures are HSE06's, mostly for Si, Ge and GaN, and no gate oxide or silicon nitride was checked.", "levels": "Passed in HSE06 and DD-r²SCAN, and missed in the other two. 55 of 57 were found, and missed by 0.13 eV on average (10% of the gap), and by up to 0.67. DD-r²SCAN's missed by 0.13, HISS's by 0.18 and r²SCAN's by 0.28. Differences within a host missed by 0.14 eV, which is 90% of their mean size, though those over 0.2 eV had the right sign in 93% of pairs. The only three in oxides (Ga₂O₃ and ZnO) were all about 0.4 eV too shallow (34 to 71% of their depth). HSE06's gaps of GaN and AlN are 8% too narrow, and the other hybrids' 5 to 16% too wide. Oxides' gaps may be further off.", "relaxation_energies": "Missed. 20 were too large by 0.17 eV on average (53% of the measured mean), as an offset and not a factor, and the other hybrids' were larger still. In GaN about 0.07 eV of that comes from how the measured ones are defined. Changes within a host were good to 28%, and those over 0.1 eV had the right sign in 96% of pairs. Ten phonon energies were 37% too low, largely as they leave out the ions beyond the cell.", "light": "Missed. All 16 energies were too low, by 0.45 eV on average (17%; DD-r²SCAN's missed by 12% and HISS's by 11%) and by up to 1.3 in ZnO, though changes over 0.2 eV within a host all had the right sign. Ten widths in GaN were within 11% on average, but their order was unreliable.", "cross_sections": "Missed badly. 30 of 44 got a value. The 16 that release under three times their relaxation energy were off by a median factor of 10, and by up to 10⁵. The other 14 were off by a median factor of about 6,000, and by up to 10¹⁰ or more, nearly all too low, as were all 7 at attractive centres.", "barriers": "Missed. The cross-sections' own had a value for only 11, which missed by 0.02 eV on average, or as much as their size. Of the 16 classical barriers on the curves, 8 were under 0.1 eV, and the rest were 0.12 to 2.3 eV. So a high barrier or a small cross-section here doesn't show that the real capture is slow."}, "known_error": "A random sample, of 69 levels of 25 defects, was repeated in HSE06 in a cell about twice as large, at one k-point. In gaps over 2 eV the levels moved by 0.3% of the gap on average, the relaxation energies by 1.5% of their mean and the barriers by 5% of theirs. In narrower gaps those were 1.3%, 7% and 27%, the last mostly in a few cases. Cross-sections typically moved under twofold, but at worst by over 10⁵ (in Ge). By the later, fuller set of those repeats, about one in nine distances between the minima, and one in seven Huang–Rhys factors, moved by 10% or more. Searching 26 crossings in all coordinates changed their barriers by about 20% of their mean, and lowered 5 by over 0.1 eV. In a small cell, VASP's HSE06 repeated 172 sums of the two relaxation energies to 0.3% of their mean in the wider gaps, and to 0.5% in the narrower. In one more it ended in another electronic state, and was 55% higher. A barrier that rests on an extended curve is rough. Searching 61 defects again, with three times the random moves, found a lower state at 7 of their 183 stable charges (4%).", "definitions": "Q is the mass-weighted distance along the straight line from the higher charge's minimum (x = 0) to the lower's (x = 1). A charge's relaxation energy is its energy at the other's structure above its own minimum. Its phonon energy is from the cell's curvature along Q about that minimum, and its Huang–Rhys factor counts the phonons in its relaxation. A barrier on the curves is the least classical energy at which the two states meet, with the carrier at its band's edge. Tunnelling or a crossing off the line can make a real activation energy far lower, and a repulsive centre's field adds to it. Marcus's is (released − λ)²/4λ, for the mean relaxation energy λ, where the two are within twofold. A capture is inverted if it releases more than the final charge's relaxation energy. Light's energies are vertical ones, between the level and that band's edge. They're given where they lie in the gap and both charges keep the carrier on the defect, and don't show that it glows. A width is at half height, for a Gaussian. It takes one vibration along the line for all those in the cell, and so is narrower than they would give wherever soft and stiff ones both take part. A cross-section is for direct capture by many phonons alone, into one final structure, and is the coefficient over √(3kT/m), with the density-of-states mass. It leaves out capture through excited or hydrogen-like states, other vibrations, Auger capture and light, so a real one can be far larger. The carrier is taken to be in its band, though many oxides trap holes by themselves. A host's atom between the sites, with an empty site beside it, has sometimes just swung aside by about 1 Å, with its bonds whole. A small v is a vacancy.", "notes_with_values_in_HSE06_unless_they_name_another_method": ["Some of these results are doubtful; see the notes after them."], "band_gap_eV": {"HSE06": 8.11, "DD-r²SCAN": 10.15, "HISS": 9.45, "r²SCAN": 7.15}, "level_above_valence_band_eV": {"HSE06": 7.11, "DD-r²SCAN": 8.35, "HISS": 7.93, "r²SCAN": 6.35}, "distance_between_the_minima_u½Å": {"HSE06": 3.25, "DD-r²SCAN": 3.28, "HISS": 3.27, "r²SCAN": 3.23}, "longest_move_of_an_atom_Å": {"HSE06": 0.31, "DD-r²SCAN": 0.31, "HISS": 0.3, "r²SCAN": 0.32}, "part_of_each_relaxation_energy_from_ions_beyond_the_cell_eV": 0.39, "states": [{"charge": 1, "net_spin_μB": 1, "structure_in_HSE06": "One Si lies on a 6-fold site of Al, with 6 O at 1.69 to 1.91 Å. One Zr lies on a 6-fold site of Al, with 6 O at 1.99 to 2.19 Å. Those two atoms are 3.31 Å apart.", "relaxation_energy_eV": {"HSE06": 1.53, "DD-r²SCAN": 1.6, "HISS": 1.63, "r²SCAN": 1.44}, "phonon_energy_meV": {"HSE06": 32, "DD-r²SCAN": 33, "HISS": 34, "r²SCAN": 31}, "Huang_Rhys_factor": {"HSE06": 39.0, "DD-r²SCAN": 40.0, "HISS": 40.0, "r²SCAN": 38.0}}, {"charge": 0, "net_spin_μB": 0, "structure_in_HSE06": "One Si lies on a 6-fold site of Al, with 6 O at 1.60 to 1.96 Å. One Zr lies on a 6-fold site of Al, with 6 O at 2.05 to 2.27 Å and 1 Al at 2.56 Å. Those two atoms are 3.35 Å apart.", "relaxation_energy_eV": {"HSE06": 1.46, "DD-r²SCAN": 1.58, "HISS": 1.53, "r²SCAN": 1.34}, "phonon_energy_meV": {"HSE06": 38, "DD-r²SCAN": 39, "HISS": 39, "r²SCAN": 37}, "Huang_Rhys_factor": {"HSE06": 32.0, "DD-r²SCAN": 34.0, "HISS": 33.0, "r²SCAN": 29.0}}], "electron_capture": {"reaction": "Si_Al–Zr_Al(+1) + e⁻ → Si_Al–Zr_Al(0)", "centre": "attractive", "energy_released_eV": {"HSE06": 1.0, "DD-r²SCAN": 1.8, "HISS": 1.52, "r²SCAN": 0.81}, "barrier_on_the_curves_eV": {"HSE06": 0.06, "DD-r²SCAN": 0.01, "HISS": 0.0, "r²SCAN": 0.08}, "Marcus's_barrier_eV": {"HSE06": 0.04, "DD-r²SCAN": 0.01, "HISS": 0.0, "r²SCAN": 0.06}, "emitted_light_eV": {"DD-r²SCAN": 0.22}, "absorbed_light_that_frees_the_carrier_eV": {"HSE06": 2.53, "DD-r²SCAN": 3.39, "HISS": 3.15, "r²SCAN": 2.24}, "doubts_on_the_cross_section": "A value over 1.1e-13 cm² passes what s-wave scattering allows at 300 K, so it only shows that the capture is very fast.", "direct_multiphonon_cross_section_at_300_K_cm²": {"HSE06": 4.7e-14, "DD-r²SCAN": 1.8e-13, "HISS": 2.6e-13, "r²SCAN": 2e-14}, "its_range_among_the_hybrids_in_decades": 0.7, "in_HSE06": {"coupling_eV_per_u½Å": 0.044, "coupling_taken_at": "Si_Al–Zr_Al(0)", "Sommerfeld_factor_at_300_K": 10.0, "coefficient_at_300_K_cm³_per_s": 8.8e-07, "cross_section_cm²": {"150 K": 7.6e-14, "450 K": 3.6e-14}, "its_activation_energy_near_300_K_eV": -0.02}}, "hole_capture": {"reaction": "Si_Al–Zr_Al(0) + h⁺ → Si_Al–Zr_Al(+1)", "centre": "neutral", "energy_released_eV": {"HSE06": 7.11, "DD-r²SCAN": 8.35, "HISS": 7.93, "r²SCAN": 6.35}, "barrier_on_the_curves_eV": {"HSE06": "over 2.5", "DD-r²SCAN": "over 2.5", "HISS": "over 2.5", "r²SCAN": "over 2.5"}, "Marcus's_barrier_eV": {"HSE06": "over 2.5", "DD-r²SCAN": "over 2.5", "HISS": "over 2.5", "r²SCAN": "over 2.5"}, "emitted_light_eV": {"HSE06": 5.58, "DD-r²SCAN": 6.76, "HISS": 6.29, "r²SCAN": 4.91}, "its_width_at_0_K_eV": {"HSE06": 0.65, "DD-r²SCAN": 0.66, "HISS": 0.66, "r²SCAN": 0.64}, "absorbed_light_that_frees_the_carrier_eV": {"DD-r²SCAN": 9.93}, "doubts_on_the_cross_section": "In HSE06 the capture releases over three times its relaxation energy, where one vibration gives far too little, and other routes usually take over.", "direct_multiphonon_cross_section_at_300_K_cm²": {"HSE06": "under 1e-24", "DD-r²SCAN": "under 1e-24", "HISS": "under 1e-24", "r²SCAN": "under 1e-24"}, "in_HSE06": {"coupling_eV_per_u½Å": 0.017, "coupling_taken_at": "Si_Al–Zr_Al(+1)", "Sommerfeld_factor_at_300_K": 1.0}}, "agreement_between_methods": {"the_level_lies": {"in the gap's upper half": "HSE06, DD-r²SCAN, HISS and r²SCAN"}, "the_lower_barrier_on_the_curves_is": {"the electron's": "HSE06, DD-r²SCAN, HISS and r²SCAN"}, "the_electron's_capture_is": {"not inverted": "HSE06, HISS and r²SCAN", "inverted": "DD-r²SCAN"}, "the_hole's_capture_is": {"inverted": "HSE06, DD-r²SCAN, HISS and r²SCAN"}, "range_of_λ_among_the_hybrids_as_percent_of_its_mean": 6}, "atoms_in_HSE06": {"orbital_that_takes_the_carrier": "By Löwdin's projections at x = 0.5 and one k-point, which can make like atoms differ, it has 70% on Zr1 (mostly d) and 8% on Al2 (mostly p), and 1% on the half of the atoms that is furthest from the defect.", "bonds_and_near_distances_that_change_most_Å_from_+1_to_0": ["O1–Al2 2.177 → 2.509", "O13–Al2 1.978 → 2.122", "Al2–O12 1.957 → 2.091", "O8–Zr1 2.089 → 2.198", "Al1–O9 1.984 → 1.882", "O1–Si1 1.688 → 1.599"], "columns": "atom | place at x = 0, in Å from the defect's middle | move to x = 1, in Å | moments at x = 0 and 1, in μB | Bader charges likewise", "nearest_atoms": ["Si1 | 1.21 -0.76 -0.83 | 0.01 -0.08 -0.08 | 0.01 0.00 | 3.31 3.31", "Zr1 | -1.21 0.76 0.83 | 0.17 0.08 0.09 | 0.68 0.00 | 2.19 1.63", "O1 | 0.69 0.64 -0.03 | -0.08 -0.12 -0.28 | 0.05 0.00 | -1.66 -1.66", "O2 | 2.75 -0.82 0.04 | 0.00 -0.01 -0.02 | 0.00 0.00 | -1.71 -1.71", "O3 | 0.32 -2.01 0.05 | 0.02 -0.05 -0.05 | 0.00 0.00 | -1.71 -1.71", "O4 | 1.88 -1.94 -2.02 | 0.03 -0.04 -0.03 | 0.00 0.00 | -1.72 -1.72", "O5 | -0.25 -0.71 -2.02 | -0.01 -0.09 -0.14 | 0.00 0.00 | -1.71 -1.71", "O6 | 1.91 0.50 -2.08 | 0.03 -0.03 -0.09 | 0.00 0.00 | -1.71 -1.71", "O7 | -2.28 2.26 0.07 | 0.02 -0.01 0.01 | 0.01 0.00 | -1.62 -1.65", "O8 | -2.02 -1.01 0.06 | 0.08 0.04 -0.02 | 0.04 0.00 | -1.66 -1.68", "O9 | -0.41 1.99 2.41 | -0.10 0.08 0.20 | 0.04 0.00 | -1.67 -1.68", "O10 | -0.51 -0.64 2.33 | 0.01 -0.01 0.02 | 0.00 0.00 | -1.66 -1.66", "O11 | -2.77 0.73 2.37 | 0.02 0.02 0.04 | 0.03 0.00 | -1.66 -1.68", "Al1 | -1.25 0.69 3.65 | -0.03 0.05 0.05 | 0.01 0.00 | 2.59 2.59", "Al2 | 1.21 2.09 1.50 | -0.11 -0.04 0.11 | 0.03 0.00 | 2.58 2.43", "O12 | 0.41 3.25 0.14 | -0.03 0.06 -0.04 | 0.01 0.00 | -1.73 -1.73", "O13 | 2.64 2.08 0.13 | -0.04 -0.03 -0.02 | 0.00 0.00 | -1.72 -1.73"]}, "curves_in_HSE06": {"columns": "x | Q in u½Å | the cell's energy in eV above its own minimum, of Si_Al–Zr_Al(+1) | of Si_Al–Zr_Al(0). Brackets mark a point that the curve leaves out, as one charge's electrons are changing their state there or before it, and a dash one that wasn't obtained.", "points": ["-1.16 | -3.78 | 2.614 | –", "-0.89 | -2.88 | 1.419 | –", "-0.61 | -1.99 | 0.630 | (2.135)", "-0.35 | -1.15 | 0.189 | (1.599)", "0.00 | 0.00 | 0.000 | 1.067", "0.25 | 0.81 | 0.074 | 0.704", "0.50 | 1.62 | 0.277 | 0.363", "0.75 | 2.43 | 0.617 | 0.103", "1.00 | 3.25 | 1.136 | 0.000", "1.30 | 4.22 | 2.059 | 0.181", "1.54 | 5.00 | 3.068 | 0.619", "1.80 | 5.83 | 4.435 | 1.413", "2.06 | 6.68 | 6.170 | 2.611"]}, "host_crystal": {"primitive_cell_Å": ["-4.7596 0.0000 0.0000", "2.3798 -4.1219 0.0000", "-2.3798 1.3740 4.3321"], "supercell_matrix": [[-2, -3, -1], [0, 2, -1], [3, 0, -1]], "nearest_image_Å": 12.7, "means_over_directions_in_r²SCAN": {"optical_permittivity": 3.1, "static_permittivity": 10.1, "mean_longitudinal_optical_phonon_meV": 108}, "masses_of_one_band_and_valley_in_HSE06": {"electron": {"density_of_states": 0.38, "harmonic_mean": 0.38}, "hole": {"density_of_states": 2.1, "harmonic_mean": 0.9}}}, "notes_on_the_results": {"notes_with_values_in_HSE06_unless_they_name_another_method": ["Si_Al–Zr_Al(+1) is never the lowest charge (a negative U), by at least 0.17 eV: +2 and 0 are equal at 5.40 eV from the valence band's edge.", "This Si_Al–Zr_Al(0) lies 1.88 eV above the lowest that was found at that charge, and so is metastable. The level between the two charges' lowest states is at 5.23 eV from the valence band's edge.", "At its own structure Si_Al–Zr_Al(0) has a lower electronic state than the one whose values are given: by 0.07 eV in DD-r²SCAN (net spin 0 μB), 0.02 eV in HISS (net spin 0 μB) and 0.05 eV in r²SCAN (net spin 0 μB).", "At the other charge's structure Si_Al–Zr_Al(0) has a lower electronic state than the one whose values are given: by 0.52 eV in HSE06 (net spin 2 μB), 0.74 eV in DD-r²SCAN (net spin 2 μB), 0.63 eV in HISS (net spin 2 μB) and 0.49 eV in r²SCAN (net spin 2 μB)."]}, "run_times": ["HSE06 relaxation and search for lower electronic states in our DFT code, 4 runs (190 atoms): 23 to 35 s each on one H100.", "HSE06 in our DFT code: both charges' relaxations, the points of both curves, and the searches for lower electronic states (190 atoms): 223 s on one H100.", "HSE06 relaxation of the perfect supercell, and band edges in the primitive cell, in our DFT code (190 atoms): 22 s on one H200.", "HSE06 electron–phonon couplings with the band edges in our DFT code (190 atoms): 128 s on one H100.", "DD-r²SCAN in our DFT code: both charges' relaxations, the points of both curves, and the searches for lower electronic states (190 atoms): 414 s on one H100.", "DD-r²SCAN relaxation of the perfect supercell, and band edges in the primitive cell, in our DFT code (190 atoms): 14 s on one H200.", "HISS in our DFT code: both charges' relaxations, the points of both curves, and the searches for lower electronic states (190 atoms): 422 s on one H100.", "HISS relaxation of the perfect supercell, and band edges in the primitive cell, in our DFT code (190 atoms): 28 s on one H200.", "r²SCAN in our DFT code: both charges' relaxations, the points of both curves, and the searches for lower electronic states (190 atoms): 1,628 s on 32 vCPUs (AMD EPYC 9755).", "r²SCAN relaxation of the perfect supercell, and band edges in the primitive cell, in our DFT code (190 atoms): 12 s on 32 vCPUs (AMD EPYC)."]}